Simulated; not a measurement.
{"formula": "Bi2MgO4", "space_group": "C2/m", "property": "band gap", "method": {"name": "HSE06, without phonons or spin–orbit coupling, but for the values that name the coupling", "program": "dft", "known_error": "In our tests on 150 semiconductors to which it gave 1 to 4 eV, HSE06 missed the measured gap by 0.3 eV on average, and was up to about 1 eV too narrow in ionic ones."}, "notes": ["HSE06's band edges were sought on its k-mesh, at points where the ground state's bands lie at or near their edges, and where its own levels pointed to a narrower gap. So a place that symmetry doesn't fix is usually taken from those bands, and is only rough.", "The change that spin–orbit coupling makes to the gap is from HSE06 made self-consistent with it.", "In our tests on 16 gaps under 4 eV, HSE06 with the coupling was 0.2 eV narrower than measured on average, and it can be 1 eV narrower in an ionic crystal.", "Coordinates of k are in the reciprocal axes of the conventional cell."], "caution": "The crystal's structure or ground state is in some doubt; see the notes after the results.", "values": {"band_gap_eV": 3.23, "gap_type": "indirect", "valence_top_at": "near k = (0.58, 0, −0.39)", "conduction_bottom_at": "zone-boundary point k = (1, 0, 0)", "least_direct_gap_eV": 3.74, "least_direct_gap_at": "zone-boundary point k = (1, 0, 0)", "band_gap_with_spin_orbit_eV": 3.15, "least_direct_gap_with_spin_orbit_eV": 3.66}, "structure": {"cell": {"a": 10.306, "b": 3.365, "c": 6.701, "beta": 115.17}, "sites": [["Bi", "4i", 0.2051, 0, 0.2265], ["Mg", "2c", 0, 0, 0.5], ["O", "4i", 0.1679, 0, 0.8056], ["O", "4i", 0.3779, 0, 0.5502]], "relaxed_in": "r²SCAN", "starting_structure": "a calculated one from the Materials Project"}, "ground_state": {"method": "r²SCAN", "program": "dft", "energy_above_hull_meV_per_atom": 49, "band_gap_eV": 2.57, "band_gap_with_spin_orbit_eV": 2.49, "magnetic_order": "none"}, "notes_on_the_results": {"notes": ["The remaining notes are on the crystal's structure and ground state.", "The crystal's relaxation began in space group C2/m with 14 atoms in the primitive cell, and ended within 0.03 Å of a smaller cell in that group.", "Another structure of this formula, one built by analogy with a form of MgSb₂O₄, in space group P4_2/mbc, lies 39 meV per atom below the crystal."]}, "run_times": {"this_property": ["HSE06 single point with band energies, 2 runs (7 atoms): 5 s (36 k-points, bands at 1 k-point) and 12 s (108 k-points, bands at 5 k-points) on 16 vCPUs (AMD EPYC).", "HSE06+SOC single point with band energies (7 atoms, 36 k-points, bands at 1 k-point): 23 s on 16 vCPUs (AMD EPYC).", "Together these used 11 vCPU-minutes."]}}